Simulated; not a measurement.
{"formula": "TlCaBiCl6", "space_group": "P-31c", "property": "refractive index and optical absorption", "method": {"name": "r²SCAN+rVV10 by independent particles, moved to HSE06's gap, without excitons, local fields, phonons or spin–orbit coupling", "program": "dft", "known_error": "In our tests on 54 crystals with direct gaps over 1.2 eV, it missed the refractive index measured below the gap by 3% on average, while Abbe numbers were about a quarter too high, and absorption near the edge was often only half the measured."}, "notes": ["If p, d or f levels of Tl and Bi form a band edge, spin–orbit coupling mixes them, which can shrink the spread between polarisations.", "The onsets share the error of HSE06's gap. In our tests on ten halides of Tl or Pb, HSE06 without spin–orbit coupling missed the measured gap by 0.3 eV on average, either way.", "In our tests on five halides of Tl or Pb, HSE06's gap with the coupling was 0.4 to 1.0 eV narrower than the measured one.", "The remaining notes are on the crystal's structure and ground state.", "Without spin–orbit coupling, the gap in r²SCAN+rVV10 of a compound of Pb, Bi or Po can be far wider than the real one, as it is in PbTe and Bi₂Te₃.", "With spin–orbit coupling a gap in r²SCAN+rVV10 is usually too narrow, so it needn't be nearer the real one than the gap without."], "caution": "Some of these results are doubtful; see the notes after them.", "values": {"refractive_index_at_long_wavelengths": 1.89, "electronic_permittivity": 3.59, "refractive_index_at_589_nm": 1.95, "refractive_index_at_589_nm_by_polarisation": {"across c": 1.96, "along c": 1.94}, "birefringence_at_long_wavelengths": 0.019, "birefringence_at_589_nm": 0.019, "abbe_number": 21, "onset_of_direct_absorption_at_1_per_μm_eV": 4.48, "onset_above_band_gap_eV": 0.08, "onset_of_direct_absorption_at_10_per_μm_eV": 4.78, "direct_absorption_at_589_nm_per_μm": 0, "efficiency_of_an_ideal_solar_cell_0.5_μm_thick_by_direct_absorption_percent": 0.0}, "structure": {"cell": {"a": 7.118, "c": 13.081}, "sites": [["Tl", "2b", 0, 0, 0], ["Ca", "2c", "1/3", "2/3", 0.25], ["Bi", "2d", "2/3", "1/3", 0.25], ["Cl", "12i", 0.0012, 0.3726, 0.6321]], "relaxed_in": "r²SCAN+rVV10", "starting_structure": "a calculated one from the Alexandria database"}, "ground_state": {"method": "r²SCAN+rVV10", "program": "dft", "energy_above_hull_meV_per_atom": 33, "magnetic_order": "none"}, "notes_on_the_results": {"notes": ["Every transition is moved up by 0.50 eV, which makes the least direct gap 4.44 eV, as in HSE06. The band gap in HSE06 is 4.40 eV, and without phonons nothing is absorbed between the two.", "The transition across r²SCAN+rVV10's least direct gap, at Γ, is allowed: its Kane energy 2|p|²/m is 1.73 eV, as a mean over polarisations (0.00 across c and 5.2 along c). Another strong transition lies only 0.12 eV higher, and isn't counted.", "Some polarisation reaches 1 per μm at 4.44 eV, and at 4.56 eV all of them do, a spread of 0.11 eV. By axis, it is first reached at 4.56 eV across c and 4.44 eV along c.", "Up to 11 eV, the mean ε₂, smoothed by 0.1 eV, has peaks of 5.1 at 5.2 eV, 8.5 at 6.7 eV and 2.9 at 8.0 eV.", "Spin–orbit coupling, which is left out, narrows the least direct gap by 1.23 eV, and may move the onsets by as much."]}, "run_times": {"this_property": ["HSE06 single point with band energies (18 atoms, 12 k-points, bands at 4 k-points): 65 s on 16 vCPUs (Intel Xeon).", "r²SCAN+rVV10 single point with independent-particle optics (18 atoms, 48 k-points, 190 bands, k·p interpolation between the k-points): 84 s on 4 vCPUs (Intel Xeon).", "r²SCAN+rVV10 single point with independent-particle optics (18 atoms, 48 k-points, 1 k-point for the optics, 58 empty bands): 42 s on 4 vCPUs (Intel Xeon).", "Together these used 26 vCPU-minutes."]}}